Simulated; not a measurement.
{"material": "amorphous Si₇₇Zr₁₈B₅ oxynitride with 26% N", "nominal_atomic_percent": {"B": 1.82, "N": 16.54, "O": 47.07, "Si": 28.02, "Zr": 6.55}, "how_its_cells_were_made": "The learned potential PET-MAD-S 1.6 cooled 6 melts of about 98 atoms (starting temperature 4000 to 4400 K) at 110 to 120 K/ps, with its pressure corrected to DFT's, to 45% of their starting temperature, and then to 300 K in a few ps. VASP, in r²SCAN+rVV10 without spin, then relaxed each glass's atoms and volume at 0 K. Springs kept the hot anions from pairing. So fast a quench leaves more disorder than a real glass has, and the composition may really crystallise or unmix.", "cell": "Number 2 of 6. One cell's values scatter about the glass's.", "atoms_in_the_cell": {"B": 1, "N": 17, "O": 46, "Si": 28, "Zr": 7}, "structure": {"method": "A learned potential's quench, last relaxed in r²SCAN+rVV10 by our DFT code.", "cubic_cell_side_angstrom": 11.092, "positions_angstrom": {"B": [[3.13, 5.48, 8.58]], "N": [[2.03, 10.04, 9.72], [5.07, 2.26, 9.86], [9.21, 1.41, 7.45], [4.01, 7.05, 1.0], [4.13, 6.19, 7.92], [3.68, 0.3, 0.59], [0.26, 3.36, 7.01], [8.6, 4.57, 10.88], [0.62, 2.5, 2.55], [3.43, 4.89, 9.95], [9.04, 3.11, 4.83], [1.84, 5.13, 7.98], [1.25, 4.77, 4.22], [9.44, 9.17, 0.66], [4.41, 9.08, 2.42], [2.68, 10.58, 4.7], [1.96, 9.1, 0.92]], "O": [[8.02, 5.68, 4.72], [1.69, 9.43, 7.02], [0.83, 0.73, 7.9], [6.64, 8.33, 0.8], [2.91, 6.18, 5.45], [7.48, 0.95, 5.29], [10.19, 2.33, 0.28], [6.44, 3.52, 4.46], [8.32, 9.27, 2.73], [10.44, 4.82, 1.28], [10.94, 9.6, 3.2], [0.69, 7.47, 5.05], [2.0, 2.24, 5.18], [4.02, 4.2, 3.61], [10.57, 1.25, 5.49], [6.08, 7.02, 2.94], [10.19, 5.8, 8.13], [4.85, 7.95, 5.84], [9.61, 10.5, 9.39], [0.06, 4.03, 9.74], [5.55, 10.45, 6.08], [8.56, 6.75, 1.64], [2.1, 7.02, 10.29], [4.18, 3.58, 6.14], [2.27, 7.32, 3.09], [4.07, 3.11, 0.79], [7.28, 3.3, 8.8], [3.42, 0.01, 7.68], [9.81, 0.5, 2.05], [4.74, 1.33, 4.79], [8.14, 4.3, 2.53], [7.57, 5.81, 8.67], [5.93, 1.75, 7.23], [0.08, 8.36, 9.84], [10.01, 9.61, 6.02], [7.55, 8.91, 5.14], [3.16, 1.51, 2.95], [0.96, 0.56, 0.62], [2.22, 5.1, 1.21], [5.41, 5.63, 5.47], [5.84, 1.16, 1.43], [7.92, 10.06, 7.49], [8.56, 7.51, 6.93], [8.8, 7.88, 9.47], [7.27, 0.72, 9.27], [5.99, 4.72, 10.61]], "Si": [[4.27, 6.51, 6.35], [1.93, 10.63, 8.14], [1.56, 8.53, 10.42], [4.63, 3.85, 10.45], [3.01, 8.19, 1.92], [7.36, 4.61, 9.74], [8.86, 6.72, 8.32], [4.72, 1.58, 0.31], [10.18, 3.9, 11.0], [3.03, 1.14, 4.56], [0.26, 4.63, 8.24], [9.75, 9.04, 10.1], [8.16, 8.3, 1.39], [9.74, 9.98, 2.19], [7.92, 4.17, 4.15], [5.37, 7.81, 1.71], [8.86, 1.69, 5.74], [3.0, 5.99, 0.09], [8.83, 5.2, 1.39], [10.96, 1.47, 1.42], [1.69, 6.43, 4.33], [8.54, 9.06, 6.39], [10.9, 1.72, 7.15], [6.36, 1.97, 8.77], [5.95, 0.88, 5.88], [8.53, 0.14, 8.42], [5.01, 4.12, 4.87], [2.2, 10.7, 0.23]], "Zr": [[2.5, 3.61, 2.44], [2.28, 4.15, 6.21], [4.58, 0.04, 2.49], [0.6, 9.43, 5.04], [6.74, 7.18, 4.76], [0.02, 3.08, 4.36], [3.76, 9.72, 6.25]]}}, "density": {"method": "The volume that VASP's r²SCAN+rVV10 gave after the learned potential's quench.", "known_error": "It was 4% from the measured density (root mean square) in 45 oxide glasses and dense films.", "g_per_cm3": 2.93}, "thermal_conductivity": {"method": "Calculated by the harmonic theory of Allen and Feldman, in r²SCAN+rVV10 without spin, by our plane-wave PAW DFT code. That relaxed the cell's atoms again at its volume, to 0.003 eV/Å, and found its force constants by perturbation theory, at 500 eV and Γ. They were interpolated to 4×4×4 wavevectors, with the long-ranged forces of the Born charges. A mode's diffusivity sums its couplings to the others by the heat flux, and we gave that sum's delta function a Gaussian's standard deviation of 1.6 meV, which is four spacings of the lower half of the modes. The modes have Bose–Einstein statistics, and the structure is frozen at every temperature. Anharmonicity, the long free paths of sound waves, any electrons' heat and a film's interfaces are left out.", "known_error": "It usually reads low, and it failed its check on films. For about 55 bulk oxide glasses at room temperature, it gave a median 0.8 of the measured value, and 0.65 to 1.1 for eight in ten. About a quarter of those were measured as diffusivities, which we multiplied by our own heat capacities. For 19 oxide and nitride films the median was 0.8 too, but that range was 0.5 to 1.6, and it predicted the changes between one laboratory's films no better than assuming none. In–Zn and In–Ga–Zn oxides read 0.45 to 0.75, and no oxide of Hf or Zr could be checked. Other temperatures are nearly unchecked, and the cold values can be much lower still, as Si₃N₄'s was at 100 K.", "at_300_k_w_per_m_k": 0.838, "along_x_y_and_z_at_300_k_w_per_m_k": [0.843, 0.948, 0.723], "by_temperature_w_per_m_k": {"100 K": 0.416, "150 K": 0.575, "200 K": 0.688, "250 K": 0.772, "300 K": 0.838, "400 K": 0.93, "500 K": 0.989, "600 K": 1.03}}, "dielectric_response": {"method": "Perturbation theory in r²SCAN+rVV10 by our DFT code, on a shifted 2×2×2 mesh, with the ions' part from the harmonic modes at Γ. One soft mode can dominate that part in a cell.", "known_error": "These weren't themselves checked against measurements. In 356 oxide cells both constants were a median 2% above those of a method in VASP, whose static constant erred by about 25% against measured oxides. That one was 1.6 to 1.8 times too high for five of nine films with much La or Zr, and only 0.4 to 0.6 of the four highest measured constants, those of Nb₂O₅, SrTa₂O₆, LaLuO₃ and a bismuth borate.", "electronic_dielectric_constant": 2.99, "static_dielectric_constant": 7.38, "mean_born_charges_e": {"B": 2.26, "N": -2.21, "O": -1.88, "Si": 3.31, "Zr": 4.16}}, "run_times": ["r²SCAN+rVV10 relaxation, perturbation theory with a field and Allen–Feldman sums in our DFT code (99 atoms): 360 s on 16 vCPUs (AMD EPYC)."]}